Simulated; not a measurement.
{"formula": "Cu2ZnGeSe2S2", "space_group": "Pmn2_1", "property": "Seebeck coefficient against doping and temperature", "of": {"carriers": "electrons"}, "method": {"name": "Boltzmann equation at a constant relaxation time, on HSE06's bands with spin–orbit coupling, as our own script fitted them to its levels and r²SCAN's", "program": "The DFT code and BoltzTraP2 26.3.1", "known_error": "In our tests on 16 doped crystals with gaps under 1 eV in r²SCAN, it missed 66 measured coefficients by 20 μV/K in the median, and nine in ten by under 70."}, "notes": ["BoltzTraP2 interpolated the bands from 111 k-points that symmetry leaves distinct, and misses further points near the edges by about 2 meV.", "Each mass is that of one parabolic band with as many electrons and the same conductivity or Seebeck coefficient.", "The values without an axis are for grains of all orientations side by side.", "While one sign of carrier conducts, the coefficient depends on how the relaxation time changes with energy, and not on its length. The second set of values has scattering in proportion to the density of states, which in doped crystals missed measurements by more, nearly always falling short, and sometimes had the wrong sign.", "Doping only moves the Fermi level in the static crystal's bands, which is crude at 10²¹ per cm³. Phonon drag and polarons are left out, and whether the crystal can be so doped or so heated isn't calculated.", "The remaining notes are on the crystal's structure and ground state.", "r²SCAN puts Cu's and Ag's filled d levels too high, so such a compound's gap is typically 0.6 to 1.1 eV too narrow, and can close."], "caution": "Some of these results are doubtful; see the notes after them.", "structure": {"cell": {"a": 7.672, "b": 6.646, "c": 6.309}, "sites": [["Cu", "4b", 0.249, 0.1895, 0], ["Zn", "2a", 0, 0.3541, 0.485], ["Ge", "2a", 0, 0.6616, 0.9889], ["Se", "4b", 0.2479, 0.8385, 0.1195], ["S", "2a", 0, 0.3431, 0.1126], ["S", "2a", 0, 0.6768, 0.6288]], "relaxed_in": "r²SCAN", "starting_structure": "a calculated one from the Materials Project"}, "values": {"net_doping_per_cm3": [1e+18, 1e+19, 1e+20, 1e+21], "seebeck_coefficient_microvolt_per_K": {"300 K": [-270, -105, -60, null], "600 K": [-377, -199, -116, null], "900 K": [-481, -296, -172, -92]}, "seebeck_coefficient_with_scattering_by_density_of_states_microvolt_per_K": {"300 K": [-220, -64, 36, null], "600 K": [-303, -120, 20, null], "900 K": [-369, -178, -19, 34]}, "seebeck_coefficient_by_axis_microvolt_per_K": {"a": {"300 K": [-272, -108, -71, null], "600 K": [-387, -211, -138, null], "900 K": [-507, -323, -203, -111]}, "b": {"300 K": [-270, -104, -53, null], "600 K": [-371, -191, -95, null], "900 K": [-460, -272, -138, -46]}, "c": {"300 K": [-269, -103, -52, null], "600 K": [-371, -192, -98, null], "900 K": [-464, -277, -147, -68]}}, "conductivity_over_relaxation_time_1e18_per_ohm_m_s": {"300 K": [0.15, 1.4, 9.4, null], "600 K": [0.13, 1.3, 8.4, null], "900 K": [0.1, 0.96, 7.0, 37]}, "conductivity_over_relaxation_time_by_axis_1e18_per_ohm_m_s": {"a": {"300 K": [0.18, 1.7, 12, null], "600 K": [0.16, 1.5, 11, null], "900 K": [0.13, 1.2, 10, 70]}, "b": {"300 K": [0.13, 1.2, 7.1, null], "600 K": [0.11, 1.0, 6.1, null], "900 K": [0.078, 0.73, 4.8, 16]}, "c": {"300 K": [0.16, 1.4, 8.9, null], "600 K": [0.13, 1.2, 7.6, null], "900 K": [0.096, 0.9, 6.1, 24]}}, "undoped_seebeck_coefficient_microvolt_per_K": {"900 K": -479}, "undoped_seebeck_coefficient_with_scattering_by_density_of_states_microvolt_per_K": {"900 K": -788}, "undoped_seebeck_coefficient_by_axis_microvolt_per_K": {"a": {"900 K": -420}, "b": {"900 K": -483}, "c": {"900 K": -563}}, "undoped_conductivity_over_relaxation_time_1e18_per_ohm_m_s": {"900 K": 0.00053}, "undoped_conductivity_over_relaxation_time_by_axis_1e18_per_ohm_m_s": {"a": {"900 K": 0.00071}, "b": {"900 K": 0.0004}, "c": {"900 K": 0.00048}}, "undoped_carriers_of_each_sign_per_cm3": {"900 K": 4000000000000000.0}, "fermi_level_above_the_conduction_band_bottom_eV": {"300 K": [-0.01, 0.09, 0.29, null], "600 K": [-0.09, 0.05, 0.26, null], "900 K": [-0.21, -0.02, 0.2, 0.48]}, "conductivity_mass_in_electron_masses": {"300 K": [0.18, 0.2, 0.3, null], "600 K": [0.21, 0.23, 0.34, null], "900 K": [0.28, 0.29, 0.4, 0.77]}, "seebeck_mass_in_electron_masses": {"300 K": [0.17, 0.18, 0.44, null], "600 K": [0.2, 0.22, 0.46, null], "900 K": [0.3, 0.33, 0.54, 1.1]}, "highest_power_factor_over_relaxation_time_1e10_W_per_m_K2_s": {"300 K": 6.3, "600 K": 19, "900 K": 32}, "doping_at_that_power_factor_per_cm3": {"300 K": 7e+20, "600 K": 7e+20, "900 K": 7e+20}, "seebeck_coefficient_at_that_power_factor_microvolt_per_K": {"300 K": -43, "600 K": -76, "900 K": -108}, "with_a_coefficient_of_at_least_100_microvolt_per_K": {"highest_power_factor_over_relaxation_time_1e10_W_per_m_K2_s": {"300 K": 1.6, "600 K": 15}, "doping_at_that_power_factor_per_cm3": {"300 K": 6e+18, "600 K": 2e+20}, "seebeck_coefficient_at_that_power_factor_microvolt_per_K": {"300 K": -135, "600 K": -101}}, "gap_of_these_bands_eV": 1.45}, "ground_state": {"method": "r²SCAN", "program": "dft", "energy_above_hull_meV_per_atom": 7, "magnetic_order": "none"}, "notes_on_the_results": {"notes": ["The bands are r²SCAN's, corrected by a fit to HSE06's own levels at 38 k-points. Near the edges the fit misses a point that is left out of it by about 8 meV, on average.", "The bands have a gap of 1.45 eV, against a gap of 0.62 eV in r²SCAN with spin–orbit coupling.", "Within 0.3 eV of their bottom, the conduction bands have minima at Γ (one valley) and at a point near k = (0, 0, 0.35) (2 valleys, 0.26 eV higher). Here k is in the reciprocal axes of the conventional cell. Valleys with a barrier of under 15 meV between them count as one.", "The undoped values hang on the gap, and the coefficient above all on the assumption that electrons and holes have the same relaxation time. At 900 K they hold only for a perfect crystal, since a real one's defects can outnumber so few carriers. At 300 and 600 K the gap is too wide for the sums to give them.", "A null Seebeck coefficient at one doping is where the Fermi level would lie over 0.5 eV beyond the gap, which wasn't calculated.", "The highest power factor is sought among the dopings of 10¹⁷ to 10²¹ per cm³ that give the coefficient the carriers' own sign, and leave the Fermi level within 0.5 eV of the gap. At 300 and 600 K its coefficient is under 100 μV/K in size, so the carriers' own conduction of heat would leave a poor thermoelectric.", "The remaining notes are on the crystal's structure and ground state.", "Learned potentials relaxed some other structures of this formula and put them higher, and DFT didn't calculate them, so one may still be lower."]}, "run_times": {"this_property": ["r²SCAN+SOC single point with band energies, 6 runs (16 atoms, 72 k-points): from 31 s (bands at 8 k-points) to 74 s (bands at 70 k-points) on 16 vCPUs (AMD EPYC), summing to 4.7 min.", "Gaussian-process model of a hybrid's correction to the bands, 3 runs: 1 to 2 s each on 4 vCPUs (Intel Xeon), summing to 4 s.", "HSE06+SOC single point with band energies, 5 runs (16 atoms, 3×3×3 k-mesh, bands at 6 k-points, light settings): 2.0 to 3.2 min each on 32 vCPUs (AMD EPYC), summing to 12 min.", "BoltzTraP2, band interpolation and Boltzmann transport (16 atoms, 16 bands, 111 irreducible k-points): 8 s on 4 vCPUs (Intel Xeon).", "BoltzTraP2, band interpolation and search for valleys (16 atoms, 16 bands, 111 irreducible k-points): 7 s on 4 vCPUs (Intel Xeon).", "Together these used 7.9 vCPU-hours."]}}